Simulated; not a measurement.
{"formula": "Y2NiGa10", "space_group": "I4/mmm", "property": "optical response and colour of a metal", "method": {"name": "r²SCAN", "program": "dft", "known_error": "In our tests on 21 metals, its reflectance near 633 nm missed the measured one by 4 percentage points in the median, but by 19 to 28 in copper, TiN and AuAl₂, and in an earlier test by 38 in VN."}, "notes": ["The spectrum is that of independent particles, without local fields or spin–orbit coupling. The free electrons' damping isn't calculated, but taken as 0.1 eV. The transitions between bands are smeared by 0.1 eV, and their lifetimes, which would smooth peaks and dips, are left out.", "A reflectance is a flat surface's at normal incidence, and the colour is that of its mirror reflection in daylight. They and ε are means over polarisations. The film is free-standing and has that mean ε, and the sunlight is AM1.5G. The sphere is far smaller than the wavelength, and a value for a range is a mean over photon energy. The dip is the lowest clear local minimum from 390 to 750 nm, and its place is only rough.", "The lowest plasmon is taken as the first energy at which ε₁ rises through zero with an ε₂ under 2, or under 5 if that zero is sharp. The strongest peak of energy loss can lie far higher. Over 8 eV ε₁ often grazes zero, so the plasmon can be many eV wide, and another zero could have counted. Its energy hasn't been tested against measurement."], "values": {"unscreened_plasma_energy_of_free_electrons_eV": 3.91, "least_unscreened_plasma_energy_over_polarisations_eV": 1.83, "polarisation_of_plasmon_and_onset": "across c", "lowest_plasmon_eV": 14.38, "interband_onset_eV": null, "reflectance_percent": {"450 nm": 63, "550 nm": 64, "633 nm": 62, "650 nm": 62}, "permittivity_at_633_nm": {"ε1": 2.7, "ε2": 37}, "dip_in_reflectance": {"wavelength_nm": 410, "reflectance_percent": 60}, "interband_ε2": {"0.5 eV": 99, "0.75 eV": 57, "1 eV": 27, "1.25 eV": 27, "1.5 eV": 30, "2 eV": 36, "3 eV": 20, "5 eV": 7.0}, "colour_CIELAB": {"L*": 84, "a*": -2, "b*": 1, "C*": 2}, "sunlight_absorbed_by_an_opaque_piece_percent": 36, "daylight_through_a_10_nm_film_percent": 12, "width_of_hyperbolic_range_eV": 0.0, "absorption_of_a_small_sphere_in_water_um2_per_um3": {"400 to 700 nm": 9.8, "700 to 1350 nm": 3.8}, "mean_interband_ε2_from_800_to_2500_nm": 43}, "structure": {"cell": {"a": 4.249, "c": 26.123}, "sites": [["Y", "4e", 0, 0, 0.1377], ["Ni", "2a", 0, 0, 0], ["Ga", "4d", 0, 0.5, 0.25], ["Ga", "4e", 0, 0, 0.3045], ["Ga", "4e", 0, 0, 0.3956], ["Ga", "8g", 0, 0.5, 0.0486]], "relaxed_in": "r²SCAN", "starting_structure": "a guess, made by putting other elements into another crystal's structure, and relaxing or resizing it with learned potentials"}, "ground_state": {"method": "r²SCAN", "program": "dft", "energy_above_hull_meV_per_atom": 38, "magnetic_order": "none"}, "notes_on_the_results": {"notes": ["The free electrons' plasma energy is 3.91 eV (4.6 across c and 1.8 along c). The plasmon is given for light polarised across c, where the crystal conducts best. That polarisation's ε₁ first rises through zero at 1.44 eV, but with an ε₂ of 29 that is too damped to count as a plasmon. The lowest zero that is sharp, or has little loss, is the plasmon at 14.38 eV.", "Up to 8 eV, the mean ε₂ of the transitions between bands has a local peak of 37 at 1.9 eV. For light polarised across c, the ε₂ of the transitions between bands is already over 1 at 0.3 eV, the lowest energy that is looked at, so no onset is given. A clear window, in which it stays under 1 just above the plasmon, is looked for only where the plasmon lies under 5 eV.", "At 633 nm, by axis, ε is −1.7 + 33i across c and 11 + 45i along c.", "The absorption of a small sphere of it in water has no strong, clear peak between 0.5 and 5 eV, but rises to 65 μm² per μm³ by 5 eV. The sphere's plasmon needs ε₁ near −3.5 and a small ε₂.", "From 0.3 eV, the lowest energy that is looked at, to 1.43 eV, ε₁ is negative for one polarisation and positive for another, and that is the widest of several such stretches. But to count as hyperbolic it has to be larger in size than ε₂ in both, and no such range is 0.05 eV wide. Within that stretch it comes nearest at 1.01 eV, where ε is −27 + 32i across c and 19 + 21i along c."]}, "run_times": {"this_property": ["r²SCAN single point with independent-particle optics (13 atoms, 256 k-points, 128-point k-mesh for the optics, 170 bands, k·p interpolation between the k-points): 2.3 min on 4 vCPUs (Intel Xeon)."]}}